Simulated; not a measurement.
{"series": "Crystals in Cmcm with 2 Sn and 2 X in the primitive cell: Hall coefficients", "what_changes": "the element X, and at times its site or the structure's type", "about": "These values are gathered from the members' own records, and the series may have further members that aren't given here. A pair of members is compared in the methods that have both. The methods disagree on it if two put it in opposite orders, each by more than any stated margin, and it's otherwise too close to tell if one is within that margin. Signs are counted likewise. A percentage is null where the mean size is within the margin. Agreement between methods doesn't show that they're right.", "quantities": [{"quantity": "the mean weak-field Hall coefficient at 295 K, for equal mean free paths, in 1e-10 m³/C", "methods_and_checks": ["Plane-wave PAW DFT, on perfect crystals at zero pressure, some of which may really be disordered, or stable only at another pressure or temperature. The main method is r²SCAN. Every method takes the main one's 0 K lattice. The transport is semiclassical, and the scattering isn't calculated: all states are assumed to have equal paths. The mean is a third of the Hall tensor's trace, and is negative for electrons. Our Hall coefficients missed their lab check, which was fixed beforehand for equal paths. In 15 nonmagnetic compounds at room temperature, two of them silicides and none an aluminide, the main method's differed from the measured ones by a median 59%, with one sign wrong, and 5 of 14 elements' signs were wrong too. For equal times the compounds' differed by 57%, with no sign wrong. With the phonons' own scattering they differed by 39%, with no sign wrong, in the 14 that gave a value. Most of the measurements are of films or were read off figures, and three doubtful ones were left out. Other studies of three of our worst misses, which we looked for only afterwards, differ from those used by up to tenfold and lie nearer to ours, so these figures may overstate our errors up to twofold."], "members": [{"member": "CaSn (Cmcm)", "note": "For a field along at least one axis, the Hall coefficient's sign depends on the scattering.", "r²SCAN": -7.36, "PBEsol": -6.47, "LAK": -7.88, "HSE06": -7.53, "r²SCAN with spin–orbit coupling": -7.35}, {"member": "SrSn (Cmcm)", "note": "The mean Hall coefficient's sign depends on the scattering: r²SCAN's for equal paths is the opposite of that for equal times and the phonons' own scattering in r²SCAN, PBEsol and RPBE, and so may be wrong. In r²SCAN its ρλ differs 2.8-fold between directions, so a polycrystal's Hall coefficient can lie far from this mean.", "r²SCAN": -6.55, "PBEsol": -5.09, "LAK": -4.91, "HSE06": -6.33, "r²SCAN with spin–orbit coupling": -6.12}, {"member": "BaSn (Cmcm)", "note": "The mean Hall coefficient's sign depends on the scattering: r²SCAN's for equal paths is the opposite of that for equal times and the phonons' own scattering in r²SCAN and PBEsol, and so may be wrong. In r²SCAN its ρλ differs 4.9-fold between directions, so a polycrystal's Hall coefficient can lie far from this mean.", "r²SCAN": -22.1, "PBEsol": -16.3, "LAK": -19.1, "HSE06": -26.1, "r²SCAN with spin–orbit coupling": -22.0}, {"member": "LaSn (Cmcm)", "note": "In HSE06 the program warned of a possible lower state, with a gap or unpaired spins, though true metals can get that warning too. None was searched for. In r²SCAN its ρλ differs 7.5-fold between directions, so a polycrystal's Hall coefficient can lie far from this mean.", "r²SCAN": 2.86, "PBEsol": 2.4, "LAK": 3.66, "HSE06": 3.37, "r²SCAN with spin–orbit coupling": 2.99}], "agreement": {"margin": 0.05, "all methods": {"on_each_member's_sign": {"agree": 4, "disagree": 0}, "on_each_pair's_order": {"agree": 6, "disagree": 0}}, "PBEsol against r²SCAN": {"on_each_member's_sign": {"agree": 4, "disagree": 0}, "on_each_pair's_order": {"agree": 6, "disagree": 0}, "mean_difference": 1.92, "mean_absolute_difference_as_percent_of_the_mean_size": 22.2, "mean_absolute_difference_in_changes_between_members_as_percent_of_their_mean_size": 25.6}, "LAK against r²SCAN": {"on_each_member's_sign": {"agree": 4, "disagree": 0}, "on_each_pair's_order": {"agree": 6, "disagree": 0}, "mean_difference": 1.23, "mean_absolute_difference_as_percent_of_the_mean_size": 15.3, "mean_absolute_difference_in_changes_between_members_as_percent_of_their_mean_size": 15.1}, "HSE06 against r²SCAN": {"on_each_member's_sign": {"agree": 4, "disagree": 0}, "on_each_pair's_order": {"agree": 6, "disagree": 0}, "mean_difference": -0.86, "mean_absolute_difference_as_percent_of_the_mean_size": 12.6, "mean_absolute_difference_in_changes_between_members_as_percent_of_their_mean_size": 18.4}, "r²SCAN with spin–orbit coupling against r²SCAN": {"on_each_member's_sign": {"agree": 4, "disagree": 0}, "on_each_pair's_order": {"agree": 6, "disagree": 0}, "mean_difference": 0.168, "mean_absolute_difference_as_percent_of_the_mean_size": 1.7, "mean_absolute_difference_in_changes_between_members_as_percent_of_their_mean_size": 1.7}}}, {"quantity": "the mean weak-field Hall coefficient at 295 K, for equal relaxation times, in 1e-10 m³/C", "methods_and_checks": ["Plane-wave PAW DFT, on perfect crystals at zero pressure, some of which may really be disordered, or stable only at another pressure or temperature. The main method is r²SCAN. Every method takes the main one's 0 K lattice. The transport is semiclassical, and the scattering isn't calculated: all states are assumed to have equal times. The mean is a third of the Hall tensor's trace, and is negative for electrons. Our Hall coefficients missed their lab check, which was fixed beforehand for equal paths. In 15 nonmagnetic compounds at room temperature, two of them silicides and none an aluminide, the main method's differed from the measured ones by a median 59%, with one sign wrong, and 5 of 14 elements' signs were wrong too. For equal times the compounds' differed by 57%, with no sign wrong. With the phonons' own scattering they differed by 39%, with no sign wrong, in the 14 that gave a value. Most of the measurements are of films or were read off figures, and three doubtful ones were left out. Other studies of three of our worst misses, which we looked for only afterwards, differ from those used by up to tenfold and lie nearer to ours, so these figures may overstate our errors up to twofold."], "members": [{"member": "CaSn (Cmcm)", "note": "For a field along at least one axis, the Hall coefficient's sign depends on the scattering.", "r²SCAN": -0.142, "PBEsol": -0.652, "LAK": 0.416, "HSE06": -0.269, "r²SCAN with spin–orbit coupling": 0.032}, {"member": "SrSn (Cmcm)", "note": "The mean Hall coefficient's sign depends on the scattering: r²SCAN's for equal paths is the opposite of that for equal times and the phonons' own scattering in r²SCAN, PBEsol and RPBE, and so may be wrong. In r²SCAN its ρλ differs 2.8-fold between directions, so a polycrystal's Hall coefficient can lie far from this mean.", "r²SCAN": 2.44, "PBEsol": 2.71, "LAK": 7.15, "HSE06": 3.07, "r²SCAN with spin–orbit coupling": 2.91}, {"member": "BaSn (Cmcm)", "note": "The mean Hall coefficient's sign depends on the scattering: r²SCAN's for equal paths is the opposite of that for equal times and the phonons' own scattering in r²SCAN and PBEsol, and so may be wrong. In r²SCAN its ρλ differs 4.9-fold between directions, so a polycrystal's Hall coefficient can lie far from this mean.", "r²SCAN": 34.6, "PBEsol": 5.42, "LAK": 92.8, "HSE06": 30.1, "r²SCAN with spin–orbit coupling": 34.1}, {"member": "LaSn (Cmcm)", "note": "In HSE06 the program warned of a possible lower state, with a gap or unpaired spins, though true metals can get that warning too. None was searched for. In r²SCAN its ρλ differs 7.5-fold between directions, so a polycrystal's Hall coefficient can lie far from this mean.", "r²SCAN": 6.21, "PBEsol": 5.24, "LAK": 6.68, "HSE06": 6.38, "r²SCAN with spin–orbit coupling": 6.09}], "agreement": {"margin": 0.05, "all methods": {"on_each_member's_sign": {"agree": 3, "disagree": 1}, "on_each_pair's_order": {"agree": 5, "disagree": 1}}, "PBEsol against r²SCAN": {"on_each_member's_sign": {"agree": 4, "disagree": 0}, "on_each_pair's_order": {"agree": 6, "disagree": 0}, "mean_difference": -7.6, "mean_absolute_difference_as_percent_of_the_mean_size": 71.3, "mean_absolute_difference_in_changes_between_members_as_percent_of_their_mean_size": 82.2}, "LAK against r²SCAN": {"on_each_member's_sign": {"agree": 3, "disagree": 1}, "on_each_pair's_order": {"agree": 5, "disagree": 1}, "mean_difference": 16.0, "mean_absolute_difference_as_percent_of_the_mean_size": 147.3, "mean_absolute_difference_in_changes_between_members_as_percent_of_their_mean_size": 164.2}, "HSE06 against r²SCAN": {"on_each_member's_sign": {"agree": 4, "disagree": 0}, "on_each_pair's_order": {"agree": 6, "disagree": 0}, "mean_difference": -0.957, "mean_absolute_difference_as_percent_of_the_mean_size": 12.5, "mean_absolute_difference_in_changes_between_members_as_percent_of_their_mean_size": 14.5}, "r²SCAN with spin–orbit coupling against r²SCAN": {"on_each_member's_sign": {"agree": 3, "disagree": 0, "too_close_to_tell": 1}, "on_each_pair's_order": {"agree": 6, "disagree": 0}, "mean_difference": 0.006, "mean_absolute_difference_as_percent_of_the_mean_size": 2.9, "mean_absolute_difference_in_changes_between_members_as_percent_of_their_mean_size": 3.0}}}, {"quantity": "the mean weak-field Hall coefficient at 295 K, for the phonons' own scattering, in 1e-10 m³/C", "methods_and_checks": ["Plane-wave PAW DFT, on perfect crystals at zero pressure, some of which may really be disordered, or stable only at another pressure or temperature. The main method is r²SCAN. The linearised Boltzmann equation was solved at 295 K, at each functional's own 0 K lattice and without spin–orbit coupling, with harmonic phonons and their couplings from density-functional perturbation theory. It leaves out thermal expansion, anharmonicity, defects and all other scattering. The mean is a third of the Hall tensor's trace, and is negative for electrons. Our Hall coefficients missed their lab check, which was fixed beforehand for equal paths. In 15 nonmagnetic compounds at room temperature, two of them silicides and none an aluminide, the main method's differed from the measured ones by a median 59%, with one sign wrong, and 5 of 14 elements' signs were wrong too. For equal times the compounds' differed by 57%, with no sign wrong. With the phonons' own scattering they differed by 39%, with no sign wrong, in the 14 that gave a value. Most of the measurements are of films or were read off figures, and three doubtful ones were left out. Other studies of three of our worst misses, which we looked for only afterwards, differ from those used by up to tenfold and lie nearer to ours, so these figures may overstate our errors up to twofold."], "members": [{"member": "CaSn (Cmcm)", "r²SCAN": -0.995, "PBEsol": -1.94, "RPBE": -2.53}, {"member": "SrSn (Cmcm)", "note": "In r²SCAN its ρλ differs 2.8-fold between directions, so a polycrystal's Hall coefficient can lie far from this mean.", "r²SCAN": 0.823, "PBEsol": 0.1, "RPBE": 0.795}, {"member": "BaSn (Cmcm)", "note": "In r²SCAN its ρλ differs 4.9-fold between directions, so a polycrystal's Hall coefficient can lie far from this mean. With the phonons' scattering, the methods disagree on the mean Hall coefficient's sign.", "r²SCAN": 22.7, "PBEsol": 11.9, "RPBE": -14.1}, {"member": "LaSn (Cmcm)", "note": "In HSE06 the program warned of a possible lower state, with a gap or unpaired spins, though true metals can get that warning too. None was searched for. In r²SCAN its ρλ differs 7.5-fold between directions, so a polycrystal's Hall coefficient can lie far from this mean.", "r²SCAN": 6.14, "PBEsol": 5.98, "RPBE": 5.1}], "agreement": {"margin": 0.05, "all methods": {"on_each_member's_sign": {"agree": 3, "disagree": 1}, "on_each_pair's_order": {"agree": 3, "disagree": 3}}, "PBEsol against r²SCAN": {"on_each_member's_sign": {"agree": 4, "disagree": 0}, "on_each_pair's_order": {"agree": 6, "disagree": 0}, "mean_difference": -3.16, "mean_absolute_difference_as_percent_of_the_mean_size": 41.2, "mean_absolute_difference_in_changes_between_members_as_percent_of_their_mean_size": 42.1}, "RPBE against r²SCAN": {"on_each_member's_sign": {"agree": 3, "disagree": 1}, "on_each_pair's_order": {"agree": 3, "disagree": 3}, "mean_difference": -9.85, "mean_absolute_difference_as_percent_of_the_mean_size": 128.5, "mean_absolute_difference_in_changes_between_members_as_percent_of_their_mean_size": 145.0}}}, {"quantity": "the transverse magnetoresistance at 295 K, in 10 T and for a path of 10 nm, in %", "methods_and_checks": ["Plane-wave PAW DFT, on perfect crystals at zero pressure, some of which may really be disordered, or stable only at another pressure or temperature. The main method is r²SCAN. Every method takes the main one's 0 K lattice. The transport is semiclassical, and the scattering isn't calculated: all states are assumed to have equal paths. It's a mean over three axes at right angles, and has no lab check."], "members": [{"member": "CaSn (Cmcm)", "r²SCAN": 0.56, "PBEsol": 0.69, "LAK": 0.66, "HSE06": 0.56, "r²SCAN with spin–orbit coupling": 0.97}, {"member": "SrSn (Cmcm)", "r²SCAN": 0.88, "PBEsol": 1.0, "LAK": 0.85, "HSE06": 1.0, "r²SCAN with spin–orbit coupling": 1.3}, {"member": "BaSn (Cmcm)", "note": "In LAK the program warned that the magnetoresistance hadn't converged for some directions of the field.", "r²SCAN": 1.9, "PBEsol": 1.8, "LAK": 2.8, "HSE06": 2.1, "r²SCAN with spin–orbit coupling": 1.9}, {"member": "LaSn (Cmcm)", "note": "In HSE06 the program warned of a possible lower state, with a gap or unpaired spins, though true metals can get that warning too. None was searched for.", "r²SCAN": 1.1, "PBEsol": 1.2, "LAK": 0.96, "HSE06": 0.95, "r²SCAN with spin–orbit coupling": 1.2}], "agreement": {"margin": 0.01, "all methods": {"on_each_member's_sign": {"agree": 4, "disagree": 0}, "on_each_pair's_order": {"agree": 5, "disagree": 1}}, "PBEsol against r²SCAN": {"on_each_member's_sign": {"agree": 4, "disagree": 0}, "on_each_pair's_order": {"agree": 6, "disagree": 0}, "mean_difference": 0.0625, "mean_absolute_difference_as_percent_of_the_mean_size": 10.1, "mean_absolute_difference_in_changes_between_members_as_percent_of_their_mean_size": 16.7}, "LAK against r²SCAN": {"on_each_member's_sign": {"agree": 4, "disagree": 0}, "on_each_pair's_order": {"agree": 6, "disagree": 0}, "mean_difference": 0.207, "mean_absolute_difference_as_percent_of_the_mean_size": 26.4, "mean_absolute_difference_in_changes_between_members_as_percent_of_their_mean_size": 76.7}, "HSE06 against r²SCAN": {"on_each_member's_sign": {"agree": 4, "disagree": 0}, "on_each_pair's_order": {"agree": 5, "disagree": 1}, "mean_difference": 0.0425, "mean_absolute_difference_as_percent_of_the_mean_size": 10.6, "mean_absolute_difference_in_changes_between_members_as_percent_of_their_mean_size": 27.6}, "r²SCAN with spin–orbit coupling against r²SCAN": {"on_each_member's_sign": {"agree": 4, "disagree": 0}, "on_each_pair's_order": {"agree": 5, "disagree": 1}, "mean_difference": 0.232, "mean_absolute_difference_as_percent_of_the_mean_size": 20.9, "mean_absolute_difference_in_changes_between_members_as_percent_of_their_mean_size": 37.0}}}]}